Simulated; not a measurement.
{"step": "HN(CH3)2* → CH3NHCH2* + H*", "face": "CoSi₂(110)", "about": "Part of a network of reactions for the thermal atomic layer deposition of CoSi2 on itself. The slab was cut from the crystal at rev-vdW-DF2's lattice (a = 5.349 Å), and is 7.6 Å thick, with its lowest 60% of atoms held and Co and Si outermost. In rev-vdW-DF2 its surface energy is 16% above that of the lowest face that was tried, (111), at chemical potentials midway between those of the film's equilibria with its two neighbouring solids. In rev-vdW-DF2's tests of this slab with Cl, CO and an adatom, a finer k-mesh than the energies' moved an energy of adsorption by up to 0.03 eV (1.8%), a wider cell (where the site was the same) by 0.02 eV (1.3%), and more held layers by 0.03 eV (1.8%), where the percentages are of those energies' mean size.", "method": "Plane-wave PAW DFT in our DFT code. rev-vdW-DF2 made the structures and vibrations, from starts that learned potentials proposed, and r²SCAN+rVV10, optB88-vdW and RPBE are single points on those structures. optB88-vdW is close kin to rev-vdW-DF2, so their agreement shows little, and RPBE has no dispersion, so it binds large fragments too weakly. A star marks what is adsorbed. Each fragment is alone in its cell on a clean face, where a film that grows is crowded and rough. Energies are electronic, with no zero-point energy unless they say so. The slab is Co30Si60, with its lowest 54 atoms held, in a cell of 1.21 nm² by 25 Å, with a dipole correction. Its k-mesh is 2×2 shifted for structures and 3×3 shifted for energies, which are extrapolated from a Gaussian smearing of 0.2 eV. Each energy had a search for lower electronic states. rev-vdW-DF2's also tested for a magnet, and the other methods have spin only where it found one. Wavenumbers are with the slab held still, so by the reduced mass the stretch of a bond to one of its atoms is too low, by up to about half where that atom is much the lighter. Reactants and products are each at their lowest found, and apart, from runs that aren't among those timed here. Free molecules and solids were relaxed in rev-vdW-DF2 too, in cells and meshes of their own, and each method has one cutoff for them and the slab. Atoms count as bonded within 1.22 times the sum of their covalent radii plus 0.1 Å, and hollows of different stacking aren't told apart.", "search": "The learned potential PET-MAD began 18 scans and 40 guesses with the bonds half made, and refined the lowest, which it also tried at 24 other places. Another learned potential climbed from 32 copies of the lowest tops. DFT tried 2 of the lowest paths, and a lower one may exist. Moves between sites and conformers are taken to be faster than the step. One calculator jumped between all these structures, which is the likely cause of any warning on its trajectory's energy.", "known_errors": ["Against 15 barriers of small molecules on Ru, Rh, Ir and NiAl, derived from measurements (three are those of functionals that match molecular beams, one of them RPBE), the mean absolute error was 0.41 eV (46% of the mean size) in rev-vdW-DF2, 0.50 (55%) in r²SCAN+rVV10, 0.35 (39%) in optB88-vdW and 0.16 (18%) in RPBE. On average rev-vdW-DF2 put the 7 from the gas 0.56 eV (77%) too low, the 5 splittings on the surface 0.29 eV (31%) too low and the 3 recombinations 0.28 eV (22%) too high. In rev-vdW-DF2, 29 differences between them of over 0.2 eV (0.87 on average) were 58% off, and 86% had the right sign. So rev-vdW-DF2 missed our pass mark (0.2 eV and 25%, with differences under 50% off and 85% right in sign). RPBE met it. Trends between faces are barely tested. No measured case had a halogen, a precursor or a large ligand, or was on Mo or a silicide.", "A random 162 steps were searched again on PET-MAD alone, about three times as hard and from another seed. In rev-vdW-DF2 its top was over 0.1 eV lower (about 14% of a typical barrier) in 24, and that much higher in 11. Only 10 of the lower ones were converged saddles that lead to the products, and those were at most 0.5 eV lower.", "As a test of the program alone, VASP made r²SCAN+rVV10 single points on the same structures for 1099 steps of smaller fragments without spin. Its barriers differed from our DFT code's by a mean 0.004 eV (0.6% of their mean size), and by at most 0.03."], "outcome": "The top is a saddle that was converged on DFT's forces, with a negative curvature along its mode. DFT relaxations from its two sides gave the structures before and after it. Those could stop at 0.05 eV/Å, so either may be a shelf and no true minimum.", "top_above_the_reactants_eV": {"rev-vdW-DF2": 0.97, "r²SCAN+rVV10": 0.87, "optB88-vdW": 1.09, "RPBE": 1.17, "range": "0.30 eV, 29% of their mean size (0.22 eV without RPBE)"}, "top_above_the_free_molecule_eV": {"rev-vdW-DF2": -0.28, "r²SCAN+rVV10": -0.5, "optB88-vdW": -0.22, "RPBE": 0.66, "range": "1.16 eV, 280% of their mean size (0.28 eV without RPBE)", "signs": "differ, but only by RPBE's"}, "reaction_energy_eV": {"rev-vdW-DF2": -0.07, "r²SCAN+rVV10": -0.23, "optB88-vdW": -0.04, "RPBE": 0.19, "range": "0.42 eV, 317% of their mean size (0.19 eV without RPBE)", "signs": "differ, but only by RPBE's"}, "rates": {"about": "By transition-state theory, at kT/h over the highest in free energy of the top and the two sides, with no tunnelling, diffusion or count of equivalent paths. Where two fragments meet, a constant is per site, and is to be multiplied by both coverages. The adsorbate's atoms vibrate harmonically on a rigid slab, with imaginary modes and those under 50 cm⁻¹ raised to that, which understates the entropy of what is loosely bound.", "°C": [200, 300, 400], "forward": {"rev-vdW-DF2_zero_point_change_to_the_top_eV": -0.16, "rev-vdW-DF2_prefactor_over_the_top_at_300_°C_per_s": "1.5e+12", "log10_rate_constant_per_s": {"rev-vdW-DF2": [3.6, 5.1, 6.2], "r²SCAN+rVV10": [4.5, 5.9, 6.9], "optB88-vdW": [2.2, 4.0, 5.3], "RPBE": [1.4, 3.3, 4.6], "range": [3.1, 2.6, 2.3], "range_without_RPBE": [2.3, 1.9, 1.6]}}, "backward": {"rev-vdW-DF2_zero_point_change_to_the_top_eV": -0.03, "rev-vdW-DF2_prefactor_over_the_top_at_300_°C_per_s": "1.1e+13", "log10_rate_constant_per_s": {"rev-vdW-DF2": [2.3, 4.2, 5.6], "r²SCAN+rVV10": [1.6, 3.6, 5.1], "optB88-vdW": [1.3, 3.4, 4.9], "RPBE": [2.8, 4.7, 6.0], "range": [1.5, 1.3, 1.1], "range_without_RPBE": [1.0, 0.8, 0.7]}}, "from_the_gas": {"about": "Of an ideal gas that is trapped at every collision, and then either leaves or takes this step, on 15 sites a nm².", "collisions_per_site_and_s_at_10_Pa": [12000.0, 11000.0, 10000.0], "log10_chance_per_collision": {"rev-vdW-DF2": [-1.5, -2.0, -2.4], "r²SCAN+rVV10": [-0.1, -0.4, -0.8], "optB88-vdW": [-2.2, -2.6, -2.9], "RPBE": [-11.5, -10.3, -9.4], "range": [11.4, 9.9, 8.6], "range_without_RPBE": [2.1, 2.2, 2.1]}}}, "in_rev-vdW-DF2": {"apart": {"HN(CH3)2*": "N to 1 Co", "CH3NHCH2*": "C to 1 Si; N to 1 Si", "H*": "H to 1 Co and 1 Si"}, "along_the_path": {"before": {"eV_against_the_top_on_the_structures_mesh": -0.84, "parting_C1–H4_Å": 1.1, "bonded": "N to 1 Si"}, "top": {"eV_against_the_top_on_the_structures_mesh": 0.0, "parting_C1–H4_Å": 1.54, "bonded": "C to 1 Co; H to 1 Co and 1 Si; N to 1 Si"}, "after": {"eV_against_the_top_on_the_structures_mesh": -0.25, "parting_C1–H4_Å": 2.13, "bonded": "C to 1 Co; H to 1 Co and 1 Si; N to 1 Si"}}, "at_the_top": {"bonds_to_the_slab_Å": {"C1–Co(s)": [2.15], "H4–Co(s)": [1.55], "H4–Si(s)": [1.86], "N5–Si(s)": [1.99]}, "own_bonds_Å": {"C1–N5": 1.49, "N5–C7": 1.48}, "bader_charge_e": -0.36, "bader_charges_e": {"C1": 0.1, "N5": -1.18, "C7": 0.28}, "work_function_eV": {"clean": 5.09, "with_it": 4.19}, "d_band_centre_of_the_bonded_atoms_when_clean_eV": -1.17, "largest_move_of_a_slab_atom_Å": 0.25, "wavenumbers_cm-1": "837i 81 133 189 217 232 336 392 507 659 833 865 1010 1030 1040 1102 1171 1233 1380 1392 1423 1432 1440 1786 2938 2940 3016 3022 3037 3184", "structure_Å": "C1 0.00 0.00 2.11; H2 -1.03 0.25 2.39; H3 0.46 -0.55 2.94; H4 0.75 -0.98 1.19; N5 0.75 1.25 1.83; H6 1.76 1.01 1.73; C7 0.61 2.34 2.83; H8 -0.45 2.65 2.85; H9 1.23 3.19 2.52; H10 0.91 1.97 3.82; Co(s) -0.33 -0.73 0.11; Si(s) 1.61 -2.09 -0.03; Si(s) 0.13 1.58 -0.04"}}, "notes": ["No barrier was sought between the gas and its adsorbed state."], "run_times": ["a search for a fragment's poses with the learned potential PET-MAD (100 atoms): 621 s on 16 vCPUs (AMD EPYC).", "a search for a step's saddles with the learned potential PET-MAD (100 atoms): 1,544 s on 16 vCPUs (AMD EPYC).", "rev-vdW-DF2 search for a saddle and its ends in our DFT code, with the learned potential PET-MAD choosing the steps (100 atoms): 758 s on 16 vCPUs (Intel Xeon).", "rev-vdW-DF2 relaxation of a slab in our DFT code (90 atoms): 25 s on 16 vCPUs (AMD EPYC).", "rev-vdW-DF2 single point on a slab in our DFT code, with a search for lower electronic states, 3 runs (90 to 100 atoms): 59 to 742 s each on 16 vCPUs (AMD EPYC, Intel Xeon).", "r²SCAN+rVV10 single point on a slab in our DFT code, with a search for lower electronic states, 2 runs (90 to 100 atoms): 132 to 199 s each on 16 vCPUs (AMD EPYC, Intel Xeon).", "optB88-vdW single point on a slab in our DFT code, with a search for lower electronic states, 2 runs (90 to 100 atoms): 63 to 154 s each on 16 vCPUs (Intel Xeon).", "RPBE single point on a slab in our DFT code, with a search for lower electronic states, 2 runs (90 to 100 atoms): 37 to 38 s each on 16 vCPUs (AMD EPYC).", "searches for saddles and their ends with a learned potential, and not DFT (100 atoms): 24 s on one shared H100.", "rev-vdW-DF2 force constants of an adsorbate by finite differences in our DFT code, 2 runs (100 atoms): 570 to 890 s each on 16 vCPUs (AMD EPYC, Intel Xeon)."]}